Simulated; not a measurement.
{"formula": "Zn3MnS4", "space_group": "P3m1", "property": "band gap", "method": {"name": "HSE06, without phonons or spin–orbit coupling", "program": "dft", "known_error": "In our tests on eight chalcogenides of divalent manganese, HSE06 missed the measured gap by 0.3 eV on average, and was about 1 eV too narrow in the one oxide."}, "notes": ["Whether the gap is direct is judged in the zone of the magnetic cell, which is 4 times as large as the crystal's primitive cell and folds its bands.", "Excitations within a partly filled d shell can absorb light far below this gap.", "The remaining notes are on the crystal's structure and ground state.", "r²SCAN can choose the wrong magnetic order, or give one to a crystal that really has none."], "caution": "The crystal's structure or ground state is in some doubt; see the notes after the results.", "values": {"band_gap_eV": 3.4, "gap_type": "direct", "least_direct_gap_eV": 3.4}, "structure": {"cell": {"a": 3.825, "c": 12.655}, "sites": [["Zn", "1a", 0, 0, 0], ["Zn", "1a", 0, 0, 0.4919], ["Zn", "1b", "1/3", "2/3", 0.2459], ["Mn", "1b", "1/3", "2/3", 0.745], ["S", "1a", 0, 0, 0.307], ["S", "1a", 0, 0, 0.8152], ["S", "1b", "1/3", "2/3", 0.0609], ["S", "1b", "1/3", "2/3", 0.5542]], "relaxed_in": "r²SCAN", "starting_structure": "a calculated one from the Materials Project"}, "ground_state": {"method": "r²SCAN", "program": "dft", "energy_above_hull_meV_per_atom": 10, "band_gap_eV": 2.52, "magnetic_order": "antiferromagnetic"}, "notes_on_the_results": {"notes": ["The remaining notes are on the crystal's structure and ground state.", "A non-collinear magnetic order, of which none was calculated, is likely to be lower.", "In its magnetic order, a distortion shifts atoms by up to 0.03 Å, which is averaged out in the structure that is given."]}, "run_times": {"this_property": ["HSE06 single point with band energies (32 atoms, 12 k-points, bands at 4 k-points, spin-polarised): 1.8 min on 32 vCPUs (AMD EPYC)."]}}